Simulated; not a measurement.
{"formula": "Pt2RhSi", "space_group": "C2/m", "property": "plasma frequency and Fermi velocity", "method": {"name": "r²SCAN", "program": "The DFT code and BoltzTraP2 26.3.1", "known_error": "In our tests on 28 metals, its plasma frequencies missed the measured ones by 13% in the median and were mostly too high, most of all in the magnets Fe and FeSn, at 1.7 and 2.6 times the measured."}, "notes": ["BoltzTraP2 interpolated the bands from 476 irreducible k-points. The sums over the Fermi surface are at 300 K, without spin–orbit coupling. The plasma frequency is Drude's, unscreened. All electrons are taken to have one mean free path λ, which isn't calculated. Correlations that make electrons heavier are left out."], "values": {"plasma_frequency_eV": 3.36, "rms_fermi_velocity_1e5_m_per_s": 2.91, "resistivity_times_mean_free_path_1e-16_ohm_m2": 14.0, "lowest_plasma_frequency_eV": 2.98, "highest_plasma_frequency_eV": 3.6, "resistivity_times_mean_free_path_along_best_axis_1e-16_ohm_m2": 11.8, "resistivity_times_mean_free_path_along_worst_axis_1e-16_ohm_m2": 18.9}, "structure": {"cell": {"a": 7.721, "b": 7.631, "c": 5.379, "beta": 133.79}, "sites": [["Pt", "4g", 0, 0.2343, 0], ["Pt", "4i", 0.2058, 0, 0.8654], ["Rh", "4h", 0, 0.3181, 0.5], ["Si", "4i", 0.2255, 0, 0.4443]], "relaxed_in": "r²SCAN", "starting_structure": "a calculated one, made by putting other elements into a structure from the Materials Project or the Crystallography Open Database and relaxing it with the learned potential PET-OMat"}, "ground_state": {"method": "r²SCAN", "program": "dft", "energy_above_hull_meV_per_atom": 93, "magnetic_order": "none"}, "notes_on_the_results": {"notes": ["The plasma frequency is 3.60 eV normal to the ab plane, 3.47 along b and 2.98 along a, with a root mean square of 3.36. On their own k-mesh, these sums have 0.73 states per eV and atom at the Fermi level.", "The resistivity times λ is 11.8 × 10⁻¹⁶ Ω m² at 4° from the normal to the ab plane, 12.9 along b and 18.9 at 4° from a, with a harmonic mean of 14.0."]}, "run_times": {"this_property": ["r²SCAN single point with band energies, 3 runs (8 atoms, 392 k-points): from 8 s (bands at 205 k-points) to 14 s (bands at 320 k-points) on 16 vCPUs (AMD EPYC), summing to 31 s.", "BoltzTraP2, band interpolation and Boltzmann transport, 2 runs (8 atoms, 4 bands): 2 s (205 irreducible k-points) and 3 s (476 irreducible k-points) on 4 vCPUs (AMD EPYC).", "Together these used 8.6 vCPU-minutes."]}}